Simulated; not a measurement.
{"formula": "TaNiB", "space_group": "P2_1/m", "property": "electric field gradients and quadrupole couplings", "method": {"name": "r²SCAN", "program": "our DFT code", "known_error": "In our tests on 74 crystals, 83 quadrupole couplings of various elements lay typically 10% from the measured ones, and within 25% four times in five, though small ones can be far off."}, "notes": ["The gradients are for atoms at rest. Vzz is the tensor's principal value of largest size. A coupling is the size of eQVzz/h, for the isotope's tabulated quadrupole moment Q (Stone, IAEA, INDC(NDS)-0833, 2021). A site's number counts its element's sites in the structure's order.", "Spin–orbit coupling is left out, which can move the gradients at and beside Ta. In our tests it moved some heavy elements' by next to nothing, and Bi's in Bi₂Se₃ by over half."], "caution": "Some of these results are doubtful; see the notes after them.", "structure": {"cell": {"a": 5.836, "b": 3.335, "c": 10.041, "beta": 90.36}, "sites": [["Ta", "2e", 0.0303, 0.25, 0.2109], ["Ta", "2e", 0.5321, 0.25, 0.1206], ["Ta", "2e", 0.6541, 0.25, 0.4205], ["Ni", "2e", 0.002, 0.25, 0.5887], ["Ni", "2e", 0.1429, 0.25, 0.9625], ["Ni", "2e", 0.6359, 0.25, 0.7022], ["B", "2e", 0.2402, 0.25, 0.4177], ["B", "2e", 0.2648, 0.25, 0.7497], ["B", "2e", 0.7587, 0.25, 0.9161]], "relaxed_in": "r²SCAN", "starting_structure": "a calculated one from the Alexandria database"}, "values": {"sites": {"Ta1": {"Vzz_1e21_V_per_m2": -5.6, "asymmetry": 0.57, "isotope": "181Ta", "quadrupole_coupling_size_MHz": 429, "highest_NQR_line_MHz": 88.8}, "Ta2": {"Vzz_1e21_V_per_m2": -7.56, "asymmetry": 0.32, "isotope": "181Ta", "quadrupole_coupling_size_MHz": 580, "highest_NQR_line_MHz": 123}, "Ta3": {"Vzz_1e21_V_per_m2": -4.73, "asymmetry": 0.49, "isotope": "181Ta", "quadrupole_coupling_size_MHz": 363, "highest_NQR_line_MHz": 75.8}, "Ni1": {"Vzz_1e21_V_per_m2": 2.43, "asymmetry": 0.62, "isotope": "61Ni", "quadrupole_coupling_size_MHz": 9.51, "highest_NQR_line_MHz": 5.05}, "Ni2": {"Vzz_1e21_V_per_m2": 3.44, "asymmetry": 0.4, "isotope": "61Ni", "quadrupole_coupling_size_MHz": 13.5, "highest_NQR_line_MHz": 6.9}, "Ni3": {"Vzz_1e21_V_per_m2": -2.19, "asymmetry": 0.67, "isotope": "61Ni", "quadrupole_coupling_size_MHz": 8.6, "highest_NQR_line_MHz": 4.61}, "B1": {"Vzz_1e21_V_per_m2": 0.52, "asymmetry": 0.17, "Vzz_axis": "towards a neighbouring Ni", "isotope": "11B", "quadrupole_coupling_size_MHz": 0.507, "highest_NQR_line_MHz": 0.255}, "B2": {"Vzz_1e21_V_per_m2": -0.48, "asymmetry": 0.16, "Vzz_axis": "along b", "isotope": "11B", "quadrupole_coupling_size_MHz": 0.475, "highest_NQR_line_MHz": 0.239}, "B3": {"Vzz_1e21_V_per_m2": 0.52, "asymmetry": 0.36, "Vzz_axis": "at 53° to its shortest bond (to Ni)", "isotope": "11B", "quadrupole_coupling_size_MHz": 0.513, "highest_NQR_line_MHz": 0.262}}}, "ground_state": {"method": "r²SCAN", "program": "our DFT code", "energy_above_hull_meV_per_atom": 20, "magnetic_order": "none"}, "notes_on_the_results": {"notes": ["By Löwdin's projections, B1's p orbital along the axis of Vzz holds 0.95 electrons, and the two across it 1.00 each on average; B2's p orbital along the axis of Vzz holds 0.98 electrons, and the two across it 0.96 each on average; B3's p orbital along the axis of Vzz holds 0.95 electrons, and the two across it 0.99 each on average. These counts move charge from anions to cations, so they compare only between sites with like neighbours, and to about 0.03 electron. In our tests an imbalance of under 0.2 electron followed the gradient poorly.", "The gradient at Ni1, Ni2 and Ni3 is less sure than the known error says. In our repeats of gradients over 0.3 × 10²¹ V/m² that passed our other checks, our DFT code's and VASP's sizes differed by over a quarter at 17 of 48 sites of Ni and 12 of 44 of Ir, against 4% of all others.", "At Ta1, Ta2, Ta3, Ni1, Ni2 and Ni3, a coarser mesh of k-points may change the gradient by up to a quarter, or by 0.04 × 10²¹ V/m² where it is small.", "The remaining notes are on the crystal's structure and ground state.", "The crystal lies 20 meV per atom above another structure of this formula, one from our own calculations in space group Pnma."]}, "run_times": {"this_property": ["Our DFT code, r²SCAN single point with electric field gradients, 2 runs (18 atoms): 26 s (448 k-points) and 67 s (980 k-points) on 16 vCPUs (Intel Xeon).", "Our DFT code, r²SCAN single point (18 atoms, 448 k-points): 49 s on 16 vCPUs (Intel Xeon).", "Together these used 38 vCPU-minutes."]}}